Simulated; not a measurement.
{"formula": "MnHClF2", "space_group": "P2_1/m", "property": "relaxed structure and formation energy", "method": {"name": "r²SCAN+U+rVV10 (U = 1.7 eV on Mn)", "program": "dft", "known_error": "On oxides and halides with a U in our tests, it missed measured formation enthalpies by 0.03 eV per atom and volumes by 2% on average; but in 131 F-rich crystals, r²SCAN+rVV10, mostly without a U, made every volume smaller than the measured one, by 6% on average. Its competing phases and elements may have used any of our builds. Put on one zero, their energies agreed within 0.13 meV per atom in nine of ten, but about one magnetic run in fifty ended in another state."}, "notes": ["A learned potential took the relaxation's first steps, and DFT finished it. No distortion of lower symmetry was looked for, except any that an order of spins or orbitals brings, so the crystal may be unstable against one.", "The hull is built from a list of measured and predicted phases of these elements, in the same method. Most of those were relaxed by a learned potential and then loosely by DFT, which in a few left the potential's cell as it was.", "The energies of the metals with a U, and of O₂, F₂ and Cl₂, each have a shift that is fitted to measured formation enthalpies.", "In our tests on fluorides of Cr and Co, the method favoured the metal's higher valence by about 0.2 eV per metal atom, which bears on the energy above the hull.", "The formation energy leaves out zero-point energy, which matters with so much hydrogen.", "A label such as F1 counts that element's sites, in the structure's order.", "Our list of phases has no other structure of this formula, so none was compared.", "Its gap is called direct or indirect in the zone of the magnetic cell, which is twice as large as the crystal's primitive cell and folds its bands.", "In our tests on five chlorides and bromides, the gap in r²SCAN with a U was up to 1.5 eV too narrow. We have tested no fluoride, whose gap may be several eV too narrow.", "r²SCAN+U+rVV10 can choose the wrong magnetic order, or give one to a crystal that really has none."], "caution": "Some of these results are doubtful; see the notes after them.", "values": {"formation_energy_eV_per_atom": -1.999, "energy_above_hull_meV_per_atom": 49, "band_gap_eV": 4.79, "gap_is_direct": false, "least_direct_gap_eV": 4.86, "density_g_per_cm3": 3.23, "volume_Å3_per_atom": 13.32, "magnetic_order": "antiferromagnetic", "kind_of_order_is_decided_in_this_method": true, "net_moment_μB_per_formula_unit": 0.0, "dimensions_of_bonding": 2, "is_polar": false, "nearest_neighbours_Å": {"H–F": 0.99, "Mn–F": 2.17, "Mn–Cl": 2.54}, "neighbours": {"Mn": "4 F (1 at 2.17, 1 at 2.24 and 2 at 2.27 Å) and 3 Cl (2 at 2.54 and 1 at 2.61 Å)", "H": "1 F at 0.99 Å, facing 1 F at 1.40 Å (F–H···F 175°)", "Cl": "3 Mn (2 at 2.54 and 1 at 2.61 Å)", "F1": "1 H at 0.99 Å and 1 Mn at 2.17 Å", "F2": "1 H at 1.40 Å (bonded to another atom) and 3 Mn (1 at 2.24 and 2 at 2.27 Å)"}, "shortest_distances_of_other_pairs_Å": {"Mn–Mn": 3.63}, "lowest_mixture_of_other_formulas": [{"formula": "Mn(HF2)2", "space_group": "Fddd", "share_of_atoms": 0.7, "formation_energy_eV_per_atom": -2.225, "structure_is_from": "OQMD"}, {"formula": "MnCl2", "space_group": "R-3m", "share_of_atoms": 0.3, "formation_energy_eV_per_atom": -1.635, "structure_is_from": "the Materials Project"}], "energy_above_that_mixture_meV_per_atom": 49}, "structure": {"cell": {"a": 5.81, "b": 3.641, "c": 7.962, "beta": 127.75}, "sites": [["Mn", "2e", 0.2985, 0.25, 0.229], ["H", "2e", 0.6834, 0.25, 0.0789], ["Cl", "2e", 0.8053, 0.25, 0.6024], ["F", "2e", 0.6068, 0.25, 0.1608], ["F", "2e", 0.815, 0.25, -0.0215]], "relaxed_in": "r²SCAN+U+rVV10 (U = 1.7 eV on Mn)", "before_relaxation": {"source": "a calculated one from the Alexandria database", "space_group": "P2_1/m", "cell": {"a": 5.941, "b": 3.65, "c": 8.205, "beta": 109.2}, "sites": [["Mn", "2e", 0.2112, 0.25, 0.1832], ["H", "2e", 0.6781, 0.25, 0.103], ["Cl", "2e", 0.8095, 0.25, 0.6299], ["F", "2e", 0.5635, 0.25, 0.1737], ["F", "2e", 0.831, 0.25, 0.0159]]}}, "notes_on_the_results": {"notes": ["The crystal's relaxation moved far from the starting structure.", "Through its 3 Cl and 4 F, Mn shares edges with 6 Mn.", "The strongest bonds, judged by their lengths, form layers, and the shortest contact between those is H–F at 1.40 Å. Between atoms other than H it is F–F at 2.39 Å.", "The formation energy is relative to Mn's fitted energy, H₂ molecules, Cl₂'s fitted energy and F₂'s fitted energy.", "Occupations of the d shells' natural orbitals, out of 1 for each spin, with U = 1.7 eV on Mn: Mn, majority 1.00 × 5 and minority 0.07 × 2, 0.04, 0.02 × 2."]}, "run_times": {"relaxation_and_ground_state": ["The learned potential PET-OMat, first guess at the structure, which DFT may not use (10 atoms): 9 s on 4 vCPUs (AMD EPYC).", "r²SCAN+U+rVV10 single point, 7 runs (10 atoms, spin-polarised): from 7 s to 16 s (both of those: 72 k-points, light settings) on 4 vCPUs (Intel Xeon), summing to 73 s.", "r²SCAN+U+rVV10 single point, 17 runs (spin-polarised, light settings): from 6 s (20 atoms, 40 k-points) to 16 s (20 atoms, 84 k-points) on 16 vCPUs (Intel Xeon), summing to 2.4 min.", "r²SCAN+U+rVV10 relaxation, 5 runs (spin-polarised): from 11 s (10 atoms, 72 k-points, 2 steps) to 45 s (20 atoms, 150 k-points, 6 steps) on 16 vCPUs (Intel Xeon), summing to 2.1 min.", "r²SCAN+U+rVV10 single point with band energies, 2 runs (20 atoms, 150 k-points, spin-polarised): 48 s (bands at 154 k-points) and 50 s (bands at 37 k-points) on 16 vCPUs (Intel Xeon).", "Together these used 1.7 vCPU-hours."]}}